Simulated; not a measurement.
{"formula": "LaCo3Ga2", "space_group": "P6/mmm", "property": "a calculation that gave no result", "of": {"calculation": "the Boltzmann equation for a magnet"}, "method": {"name": "An attempt at harmonic phonons and their coupling to each spin's electrons by linear response in PBEsol, without spin–orbit coupling, and then at the Boltzmann equation", "program": "dft"}, "notes": ["The remaining notes are on the crystal's structure and ground state.", "r²SCAN puts the magnetic metals Cr, Fe and Co too low in energy beside many of their compounds, so one that has been made can seem unstable, most of all where that element is among its competing phases.", "r²SCAN can give a metal moments that are too large, or that the real one lacks, and can choose the wrong order."], "structure": {"cell": {"a": 8.993, "c": 3.995}, "sites": [["La", "1a", 0, 0, 0], ["La", "2d", "1/3", "2/3", 0.5], ["Co", "3f", 0.5, 0, 0], ["Co", "6l", 0.1804, 0.3608, 0], ["Ga", "6k", 0.3066, 0, 0.5]], "relaxed_in": "r²SCAN", "starting_structure": "a calculated one from the Materials Project"}, "ground_state": {"method": "r²SCAN", "program": "dft", "energy_above_hull_meV_per_atom": 158, "magnetic_order": "antiferromagnetic"}, "notes_on_the_results": {"notes": ["It was stopped before it finished.", "The remaining notes are on the crystal's structure and ground state.", "Another structure of this formula, one built by analogy with a form of CeCo₃Ga₂, in space group P-62m, lies 12 meV per atom below the crystal."]}, "run_times": {"this_calculation": ["PBEsol single point (36 atoms, 3×3×3 k-mesh, spin-polarised): 23 s on 4 vCPUs (AMD EPYC).", "PBEsol single point (36 atoms, 252 k-points, spin-polarised): 62 s on 16 vCPUs (AMD EPYC).", "PBEsol relaxation (36 atoms, 5×5×5 k-mesh, spin-polarised, 7 steps): 67 s on 16 vCPUs (AMD EPYC).", "PBEsol DFPT electron–phonon coupling with its ground state and Boltzmann resistivity, unfinished (36 atoms, 4×4×4 k-mesh, 2×2×2 q-mesh, spin-polarised): 20 h on 60 vCPUs (Intel Xeon).", "Together these used 1201 vCPU-hours."]}}